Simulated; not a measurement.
{"series": "exchange with a surface group, as the site's atoms change (reaction: SnH₄(g) + H* → SnH₃* + H₂(g); crystal: Ge; face: (001)-2×1; cover of the other sites: H)", "what_changes": "the site's atoms", "about": "These values are gathered from the members' own records, and the series may have further members that aren't given here. A pair of members is compared in the methods that have both. The methods disagree on it if two put it in opposite orders, each by more than any stated margin, and it's otherwise too close to tell if one is within that margin. Signs are counted likewise. A percentage is null where the mean size is within the margin. Agreement between methods doesn't show that they're right.", "quantities": [{"quantity": "the barrier from the lowest earlier minimum on the surface to the saddle, in eV", "methods_and_checks": ["Plane-wave PAW DFT on slabs in the DFT code, with no zero-point terms. A learned potential proposed the structures, r²SCAN+rVV10 converged them, and any other method is a single point on those. This sort of step hasn't been checked against measurements. Where 17 of our saddles' energies from the gas were set against experiments, mostly for small molecules on silicon and metals, r²SCAN+rVV10 was off by 0.38 eV on average (70% of their mean size), and too low in 16. On the same structures the error was 0.30 eV (55%) in rev-vdW-DF2, 0.28 eV (51%) in RPBE. RPBE has no dispersion term, so can put a state that dispersion binds, as it does a large adsorbed molecule, far too high. The methods' agreement is therefore also counted without it. A value “on a cluster” is a hybrid's on the slab, corrected to the named method on a cluster that is cut from it, and so isn't independent of that hybrid's."], "members": [{"member": "at a surface Ge atom", "r²SCAN+rVV10": 1.65, "CCSD(T) on a cluster": 2.02, "HSE06-D3(BJ)": 1.7, "rev-vdW-DF2": 1.42, "RPBE": 1.5, "ωB97M-V on a cluster": 2.05}, {"member": "at a surface Sn atom next to Ge", "r²SCAN+rVV10": 1.21, "CCSD(T) on a cluster": 1.65, "HSE06-D3(BJ)": 1.28, "rev-vdW-DF2": 1.0, "RPBE": 1.12, "ωB97M-V": 1.7}], "agreement": {"margin": 0.03, "all methods but CCSD(T) on a cluster and RPBE and ωB97M-V on a cluster": {"on_each_member's_sign": {"agree": 2, "disagree": 0}, "on_each_pair's_order": {"agree": 1, "disagree": 0}}, "all methods": {"on_each_member's_sign": {"agree": 2, "disagree": 0}, "on_each_pair's_order": {"agree": 1, "disagree": 0}}, "HSE06-D3(BJ) against r²SCAN+rVV10": {"on_each_member's_sign": {"agree": 2, "disagree": 0}, "on_each_pair's_order": {"agree": 1, "disagree": 0}, "mean_difference": 0.06, "mean_absolute_difference_as_percent_of_the_mean_size": 4.2, "mean_absolute_difference_in_changes_between_members_as_percent_of_their_mean_size": 4.5}, "rev-vdW-DF2 against r²SCAN+rVV10": {"on_each_member's_sign": {"agree": 2, "disagree": 0}, "on_each_pair's_order": {"agree": 1, "disagree": 0}, "mean_difference": -0.22, "mean_absolute_difference_as_percent_of_the_mean_size": 15.4, "mean_absolute_difference_in_changes_between_members_as_percent_of_their_mean_size": 4.5}, "CCSD(T) on a cluster against r²SCAN+rVV10": {"on_each_member's_sign": {"agree": 2, "disagree": 0}, "on_each_pair's_order": {"agree": 1, "disagree": 0}, "mean_difference": 0.405, "mean_absolute_difference_as_percent_of_the_mean_size": 28.3, "mean_absolute_difference_in_changes_between_members_as_percent_of_their_mean_size": 15.9}, "RPBE against r²SCAN+rVV10": {"on_each_member's_sign": {"agree": 2, "disagree": 0}, "on_each_pair's_order": {"agree": 1, "disagree": 0}, "mean_difference": -0.12, "mean_absolute_difference_as_percent_of_the_mean_size": 8.4, "mean_absolute_difference_in_changes_between_members_as_percent_of_their_mean_size": 13.6}}}, {"quantity": "the largest rise on the whole way from the reactants to the products, any desorption included, in eV", "methods_and_checks": ["Plane-wave PAW DFT on slabs in the DFT code, with no zero-point terms. A learned potential proposed the structures, r²SCAN+rVV10 converged them, and any other method is a single point on those. This sort of step hasn't been checked against measurements. Where 17 of our saddles' energies from the gas were set against experiments, mostly for small molecules on silicon and metals, r²SCAN+rVV10 was off by 0.38 eV on average (70% of their mean size), and too low in 16. On the same structures the error was 0.30 eV (55%) in rev-vdW-DF2, 0.28 eV (51%) in RPBE. RPBE has no dispersion term, so can put a state that dispersion binds, as it does a large adsorbed molecule, far too high. The methods' agreement is therefore also counted without it. A value “on a cluster” is a hybrid's on the slab, corrected to the named method on a cluster that is cut from it, and so isn't independent of that hybrid's."], "members": [{"member": "at a surface Ge atom", "r²SCAN+rVV10": 1.65, "CCSD(T) on a cluster": 2.02, "HSE06-D3(BJ)": 1.7, "rev-vdW-DF2": 1.42, "RPBE": 1.71, "ωB97M-V on a cluster": 2.05}, {"member": "at a surface Sn atom next to Ge", "r²SCAN+rVV10": 1.21, "CCSD(T) on a cluster": 1.65, "HSE06-D3(BJ)": 1.28, "rev-vdW-DF2": 1.0, "RPBE": 1.31, "ωB97M-V": 1.7}], "agreement": {"margin": 0.03, "all methods but CCSD(T) on a cluster and RPBE and ωB97M-V on a cluster": {"on_each_member's_sign": {"agree": 2, "disagree": 0}, "on_each_pair's_order": {"agree": 1, "disagree": 0}}, "all methods": {"on_each_member's_sign": {"agree": 2, "disagree": 0}, "on_each_pair's_order": {"agree": 1, "disagree": 0}}, "HSE06-D3(BJ) against r²SCAN+rVV10": {"on_each_member's_sign": {"agree": 2, "disagree": 0}, "on_each_pair's_order": {"agree": 1, "disagree": 0}, "mean_difference": 0.06, "mean_absolute_difference_as_percent_of_the_mean_size": 4.2, "mean_absolute_difference_in_changes_between_members_as_percent_of_their_mean_size": 4.5}, "rev-vdW-DF2 against r²SCAN+rVV10": {"on_each_member's_sign": {"agree": 2, "disagree": 0}, "on_each_pair's_order": {"agree": 1, "disagree": 0}, "mean_difference": -0.22, "mean_absolute_difference_as_percent_of_the_mean_size": 15.4, "mean_absolute_difference_in_changes_between_members_as_percent_of_their_mean_size": 4.5}, "CCSD(T) on a cluster against r²SCAN+rVV10": {"on_each_member's_sign": {"agree": 2, "disagree": 0}, "on_each_pair's_order": {"agree": 1, "disagree": 0}, "mean_difference": 0.405, "mean_absolute_difference_as_percent_of_the_mean_size": 28.3, "mean_absolute_difference_in_changes_between_members_as_percent_of_their_mean_size": 15.9}, "RPBE against r²SCAN+rVV10": {"on_each_member's_sign": {"agree": 2, "disagree": 0}, "on_each_pair's_order": {"agree": 1, "disagree": 0}, "mean_difference": 0.08, "mean_absolute_difference_as_percent_of_the_mean_size": 5.6, "mean_absolute_difference_in_changes_between_members_as_percent_of_their_mean_size": 9.1}}}, {"quantity": "the saddle's energy from the gas, in eV", "methods_and_checks": ["Plane-wave PAW DFT on slabs in the DFT code, with no zero-point terms. A learned potential proposed the structures, r²SCAN+rVV10 converged them, and any other method is a single point on those. This sort of step hasn't been checked against measurements. Where 17 of our saddles' energies from the gas were set against experiments, mostly for small molecules on silicon and metals, r²SCAN+rVV10 was off by 0.38 eV on average (70% of their mean size), and too low in 16. On the same structures the error was 0.30 eV (55%) in rev-vdW-DF2, 0.28 eV (51%) in RPBE. RPBE has no dispersion term, so can put a state that dispersion binds, as it does a large adsorbed molecule, far too high. The methods' agreement is therefore also counted without it. A value “on a cluster” is a hybrid's on the slab, corrected to the named method on a cluster that is cut from it, and so isn't independent of that hybrid's."], "members": [{"member": "at a surface Ge atom", "r²SCAN+rVV10": 1.41, "CCSD(T) on a cluster": 1.67, "HSE06-D3(BJ)": 1.32, "rev-vdW-DF2": 1.21, "RPBE": 1.71, "ωB97M-V on a cluster": 1.69}, {"member": "at a surface Sn atom next to Ge", "r²SCAN+rVV10": 0.97, "CCSD(T) on a cluster": 1.34, "HSE06-D3(BJ)": 0.9, "rev-vdW-DF2": 0.79, "RPBE": 1.31, "ωB97M-V": 1.38}], "agreement": {"margin": 0.03, "all methods but CCSD(T) on a cluster and RPBE and ωB97M-V on a cluster": {"on_each_member's_sign": {"agree": 2, "disagree": 0}, "on_each_pair's_order": {"agree": 1, "disagree": 0}}, "all methods": {"on_each_member's_sign": {"agree": 2, "disagree": 0}, "on_each_pair's_order": {"agree": 1, "disagree": 0}}, "HSE06-D3(BJ) against r²SCAN+rVV10": {"on_each_member's_sign": {"agree": 2, "disagree": 0}, "on_each_pair's_order": {"agree": 1, "disagree": 0}, "mean_difference": -0.08, "mean_absolute_difference_as_percent_of_the_mean_size": 6.7, "mean_absolute_difference_in_changes_between_members_as_percent_of_their_mean_size": 4.5}, "rev-vdW-DF2 against r²SCAN+rVV10": {"on_each_member's_sign": {"agree": 2, "disagree": 0}, "on_each_pair's_order": {"agree": 1, "disagree": 0}, "mean_difference": -0.19, "mean_absolute_difference_as_percent_of_the_mean_size": 16.0, "mean_absolute_difference_in_changes_between_members_as_percent_of_their_mean_size": 4.5}, "CCSD(T) on a cluster against r²SCAN+rVV10": {"on_each_member's_sign": {"agree": 2, "disagree": 0}, "on_each_pair's_order": {"agree": 1, "disagree": 0}, "mean_difference": 0.315, "mean_absolute_difference_as_percent_of_the_mean_size": 26.5, "mean_absolute_difference_in_changes_between_members_as_percent_of_their_mean_size": 25.0}, "RPBE against r²SCAN+rVV10": {"on_each_member's_sign": {"agree": 2, "disagree": 0}, "on_each_pair's_order": {"agree": 1, "disagree": 0}, "mean_difference": 0.32, "mean_absolute_difference_as_percent_of_the_mean_size": 26.9, "mean_absolute_difference_in_changes_between_members_as_percent_of_their_mean_size": 9.1}}}, {"quantity": "the adsorption energy, in eV", "methods_and_checks": ["Plane-wave PAW DFT on slabs in the DFT code, with no zero-point terms. A learned potential proposed the structures, r²SCAN+rVV10 converged them, and any other method is a single point on those. This sort of step hasn't been checked against measurements. Where 17 of our saddles' energies from the gas were set against experiments, mostly for small molecules on silicon and metals, r²SCAN+rVV10 was off by 0.38 eV on average (70% of their mean size), and too low in 16. On the same structures the error was 0.30 eV (55%) in rev-vdW-DF2, 0.28 eV (51%) in RPBE. RPBE has no dispersion term, so can put a state that dispersion binds, as it does a large adsorbed molecule, far too high. The methods' agreement is therefore also counted without it. A value “on a cluster” is a hybrid's on the slab, corrected to the named method on a cluster that is cut from it, and so isn't independent of that hybrid's."], "members": [{"member": "at a surface Ge atom", "r²SCAN+rVV10": -0.25, "CCSD(T) on a cluster": -0.35, "HSE06-D3(BJ)": -0.39, "rev-vdW-DF2": -0.21, "RPBE": 0.21, "ωB97M-V on a cluster": -0.36}, {"member": "at a surface Sn atom next to Ge", "r²SCAN+rVV10": -0.24, "CCSD(T) on a cluster": -0.31, "HSE06-D3(BJ)": -0.37, "rev-vdW-DF2": -0.21, "RPBE": 0.19, "ωB97M-V": -0.32}], "agreement": {"margin": 0.03, "all methods but CCSD(T) on a cluster and RPBE and ωB97M-V on a cluster": {"on_each_member's_sign": {"agree": 2, "disagree": 0}, "on_each_pair's_order": {"agree": 0, "disagree": 0, "too_close_to_tell": 1}}, "all methods": {"on_each_member's_sign": {"agree": 0, "disagree": 2}, "on_each_pair's_order": {"agree": 0, "disagree": 0, "too_close_to_tell": 1}}, "HSE06-D3(BJ) against r²SCAN+rVV10": {"on_each_member's_sign": {"agree": 2, "disagree": 0}, "on_each_pair's_order": {"agree": 0, "disagree": 0, "too_close_to_tell": 1}, "mean_difference": -0.135, "mean_absolute_difference_as_percent_of_the_mean_size": 55.1, "mean_absolute_difference_in_changes_between_members_as_percent_of_their_mean_size": null}, "rev-vdW-DF2 against r²SCAN+rVV10": {"on_each_member's_sign": {"agree": 2, "disagree": 0}, "on_each_pair's_order": {"agree": 0, "disagree": 0, "too_close_to_tell": 1}, "mean_difference": 0.035, "mean_absolute_difference_as_percent_of_the_mean_size": 14.3, "mean_absolute_difference_in_changes_between_members_as_percent_of_their_mean_size": null}, "CCSD(T) on a cluster against r²SCAN+rVV10": {"on_each_member's_sign": {"agree": 2, "disagree": 0}, "on_each_pair's_order": {"agree": 0, "disagree": 0, "too_close_to_tell": 1}, "mean_difference": -0.085, "mean_absolute_difference_as_percent_of_the_mean_size": 34.7, "mean_absolute_difference_in_changes_between_members_as_percent_of_their_mean_size": null}, "RPBE against r²SCAN+rVV10": {"on_each_member's_sign": {"agree": 0, "disagree": 2}, "on_each_pair's_order": {"agree": 0, "disagree": 0, "too_close_to_tell": 1}, "mean_difference": 0.445, "mean_absolute_difference_as_percent_of_the_mean_size": 181.6, "mean_absolute_difference_in_changes_between_members_as_percent_of_their_mean_size": null}}}, {"quantity": "the reaction energy, in eV", "methods_and_checks": ["Plane-wave PAW DFT on slabs in the DFT code, with no zero-point terms. A learned potential proposed the structures, r²SCAN+rVV10 converged them, and any other method is a single point on those. This sort of step hasn't been checked against measurements. Where 17 of our saddles' energies from the gas were set against experiments, mostly for small molecules on silicon and metals, r²SCAN+rVV10 was off by 0.38 eV on average (70% of their mean size), and too low in 16. On the same structures the error was 0.30 eV (55%) in rev-vdW-DF2, 0.28 eV (51%) in RPBE. RPBE has no dispersion term, so can put a state that dispersion binds, as it does a large adsorbed molecule, far too high. The methods' agreement is therefore also counted without it. A value “on a cluster” is a hybrid's on the slab, corrected to the named method on a cluster that is cut from it, and so isn't independent of that hybrid's."], "members": [{"member": "at a surface Ge atom", "r²SCAN+rVV10": -0.66, "CCSD(T) on a cluster": -0.76, "HSE06-D3(BJ)": -0.78, "rev-vdW-DF2": -0.69, "RPBE": -0.42, "ωB97M-V on a cluster": -0.68}, {"member": "at a surface Sn atom next to Ge", "r²SCAN+rVV10": -0.82, "CCSD(T) on a cluster": -0.83, "HSE06-D3(BJ)": -0.92, "rev-vdW-DF2": -0.85, "RPBE": -0.63, "ωB97M-V": -0.75}], "agreement": {"margin": 0.03, "all methods but CCSD(T) on a cluster and RPBE and ωB97M-V on a cluster": {"on_each_member's_sign": {"agree": 2, "disagree": 0}, "on_each_pair's_order": {"agree": 1, "disagree": 0}}, "all methods": {"on_each_member's_sign": {"agree": 2, "disagree": 0}, "on_each_pair's_order": {"agree": 1, "disagree": 0}}, "HSE06-D3(BJ) against r²SCAN+rVV10": {"on_each_member's_sign": {"agree": 2, "disagree": 0}, "on_each_pair's_order": {"agree": 1, "disagree": 0}, "mean_difference": -0.11, "mean_absolute_difference_as_percent_of_the_mean_size": 14.9, "mean_absolute_difference_in_changes_between_members_as_percent_of_their_mean_size": 12.5}, "rev-vdW-DF2 against r²SCAN+rVV10": {"on_each_member's_sign": {"agree": 2, "disagree": 0}, "on_each_pair's_order": {"agree": 1, "disagree": 0}, "mean_difference": -0.03, "mean_absolute_difference_as_percent_of_the_mean_size": 4.1, "mean_absolute_difference_in_changes_between_members_as_percent_of_their_mean_size": 0.0}, "CCSD(T) on a cluster against r²SCAN+rVV10": {"on_each_member's_sign": {"agree": 2, "disagree": 0}, "on_each_pair's_order": {"agree": 1, "disagree": 0}, "mean_difference": -0.055, "mean_absolute_difference_as_percent_of_the_mean_size": 7.4, "mean_absolute_difference_in_changes_between_members_as_percent_of_their_mean_size": 56.3}, "RPBE against r²SCAN+rVV10": {"on_each_member's_sign": {"agree": 2, "disagree": 0}, "on_each_pair's_order": {"agree": 1, "disagree": 0}, "mean_difference": 0.215, "mean_absolute_difference_as_percent_of_the_mean_size": 29.1, "mean_absolute_difference_in_changes_between_members_as_percent_of_their_mean_size": 31.3}}}]}